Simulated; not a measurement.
{"formula": "La2FeInO6", "space_group": "P2_1/c", "property": "band gap", "method": {"name": "HSE06, without phonons or spin–orbit coupling", "program": "dft", "known_error": "In our tests on 44 magnetic insulators of 3d metals, HSE06 missed the measured gap, mostly an edge of absorption, by 0.7 eV on average, and was usually too wide."}, "notes": ["Whether the gap is direct is judged in the zone of the magnetic cell, which is twice as large as the crystal's primitive cell and folds its bands.", "Excitations within a partly filled d shell can absorb light far below this gap.", "HSE06 with spin–orbit coupling isn't set up here for magnets.", "Spin–orbit coupling, which is left out, may change this gap.", "The remaining notes are on the crystal's structure and ground state.", "r²SCAN+U can choose the wrong magnetic order, or give one to a crystal that really has none."], "values": {"band_gap_eV": 3.51, "gap_type": "direct", "least_direct_gap_eV": 3.51, "band_gap_with_spin_orbit_eV": null, "sizes_of_the_largest_moments_within_atomic_spheres_μB": {"Fe": 4.05, "O": 0.1}}, "structure": {"cell": {"a": 5.649, "b": 5.79, "c": 9.871, "beta": 125.18}, "sites": [["La", "4e", 0.2622, 0.0473, 0.7501], ["Fe", "2a", 0, 0, 0], ["In", "2d", 0.5, 0, 0.5], ["O", "4e", 0.1445, 0.0318, 0.2417], ["O", "4e", 0.2483, 0.7113, 0.0533], ["O", "4e", 0.339, 0.1964, 0.0504]], "relaxed_in": "r²SCAN+U (U = 2.5 eV on Fe)", "starting_structure": "a guess, made by putting other elements into a known structure and scaling its cell"}, "ground_state": {"method": "r²SCAN+U", "program": "dft", "energy_above_hull_meV_per_atom": 24, "band_gap_eV": 2.52, "magnetic_order": "antiferromagnetic"}, "run_times": {"this_property": ["HSE06 single point with band energies (40 atoms, 16 k-points, bands at 1 k-point, spin-polarised): 1.7 min on 32 vCPUs (AMD EPYC)."]}}